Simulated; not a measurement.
{"film": "Ru", "face": "Ru(0001)", "precursor": "Ru(EtCp)(dmpd)", "co_reactants": ["HCOOH"], "abbreviations": {"dmpd": "2,4-dimethylpentadienyl, C7H11", "Hdmpd": "2,4-dimethyl-1,3-pentadiene, C7H12", "EtCpH": "1-ethylcyclopentadiene, C7H10", "EtCp": "ethylcyclopentadienyl, C7H9"}, "about": "A calculated cycle of thermal atomic layer deposition (ALD), in growth on one face of the film itself, so it says nothing of nucleation on another material. Its values are calculated, and use a measurement only where they say so. The precursor and the process may never have been tried, and volatility wasn't calculated. * marks an adsorbed species, (g) a gas and (s) a solid. Formulas show which atoms are joined, and no multiple bonds.", "caveat": "In rev-vdW-DF2's tests of this slab with Cl, CO and an adatom, a finer k-mesh than the energies' moved an energy of adsorption by up to 0.01 eV (0.5%), a wider cell (where the site was the same) by 0.01 eV (0.6%), and more held layers by 0.07 eV (3.3%), where the percentages are of those energies' mean size.", "series": ["Thermal ALD on Ru(0001) with HCOOH, in which the metal's precursor changes", "Thermal ALD on Ru(0001) from Ru(EtCp)(dmpd), in which the co-reactant changes", "Thermal ALD from Ru(EtCp)(dmpd) and HCOOH, in which the film or its face changes"], "conditions": "Ru(EtCp)(dmpd) at 10 Pa for 2 s, then HCOOH at 100 Pa for 10 s, each followed by 5 s in vacuum.", "method": {"slab": "The slab was cut from the crystal at rev-vdW-DF2's lattice (a = 2.711, c = 4.276 Å), and is 6.4 Å thick, with its lowest 50% of atoms held.", "dft": "Plane-wave PAW DFT in our DFT code. Each adsorbed fragment and each step was calculated alone on a slab about 11 to 14 Å wide. Learned potentials proposed poses and paths, and rev-vdW-DF2 gave the structures and the adsorbates' harmonic vibrations. r²SCAN+rVV10, optB88-vdW and RPBE are single points on those. optB88-vdW is close kin to rev-vdW-DF2, so their agreement shows little. RPBE has no dispersion, and can leave a molecule unbound on those structures, which acts as a false barrier to its landing, so its kinetics means little for bulky precursors.", "network": "The steps were listed by rule: the loss of each ligand, the scissions of small fragments, chosen transfers of H and of ligands, and the ways to volatile products. A step outside that list may be faster. A metal complex or silane that any of our cycles doses is taken only in the pose in which it lands, even where a step makes it on the face. Some have a form that is lower by 0.2 to about 2 eV, so such a step can be far too slow. A larger ligand breaks down only by the one or two routes that a rough search with the learned potential PET-MAD found easiest, and takes H in one order. That choice matters: for one Ru precursor, adding other cycles' carbon fragments cut the growth 7 to 600 times, and the precursor's own deposition thousands of times.", "rates": "Harmonic transition-state theory, on the adsorbates' own modes less a saddle's lowest, with those under 50 cm⁻¹ raised to that, and ideal gases with their full entropy. There's no tunnelling, and equivalent paths count once. Diffusion and a molecule's landing in its adsorbed state are assumed to have no barrier. An atom joins or leaves a solid, with no barrier, as a bare adatom. On a flat face a lone one usually lies well above the solid, so the last ligand may leave more easily at a real step or island. A metal atom can also do so with one of the face's O, as at a kink, and in a further run with one halogen. Either can give etching, which may or may not be real. Where DFT's layers of a compound film's own elements, or of Al or Zn, gather into islands, atoms also pass straight between those and the solids, which can speed etching as well as growth, though a step's values are a lone adatom's. Other atoms first have to leave theirs.", "simulation": "Our own mean-field rate equations, with 15 sites a nm² and nothing fitted to measurements, ran from the clean face for up to 100 cycles. Residues can go on building up for thousands, so even a growth that isn't marked as still changing may later fall, or stop. By-products never return, one with a metal, Si or B but no C or H leaves no faster than its vapour pressure in that functional allows (where it isn't also a reactant, and the calculated solids and 100 Pa of O2 can make it up; RPBE's is often many powers of ten above the others', and can give false etching), and the face keeps its structure. In a cycle, residues stay on top and block the face, and a solid that their chemical potentials favour is only noted. The precursor was also run by itself, on the steps that all its cycles on this face share, and once more with its metal's carbides, nitrides, oxides and phosphides free to grow and one atomic layer of the film within reach. Any carbon of its own can also become graphite, with no barrier, in a third such run, and in no other. In those three its own O, and its N except on a nitride, are crowded as its other fragments are. No other solid has a surface of its own, so the model can miss the growth of an oxide that ends a real window. The cycles ended sooner only where they repeated exactly, or were very slow to integrate. Any others are marked as still changing if their deposit varied by over 5% plus 0.005 atoms a nm² in the last 30, unless they swing. A swing's mean can depend on the time steps. Bare foreign adatoms that are under 1e-20 a site name no solid, unless the face also holds islands of them, or bare carbon chains.", "crowding": "A fragment's binding weakens as in DFT's layers of it, or of one with the same two or more atoms other than H, and steeply beyond the densest, which a small cell can make too sharp for a large ligand. Any other, and NH3, is raised by the layer's spreading pressure times its van der Waals footprint, and if it's volatile by at most its binding. Any attraction in DFT's layers is left out, unless single atoms gather into islands. A gas with a calculated vapour pressure counts as volatile above 1e-4 Pa, a sharp switch that can itself start or stop the growth. Only this cycle's own layers lend their curves, so another cycle on this face may crowd the same fragment differently. A molecule that may lie on top of the layer takes almost no room, so one that evaporates slowly can pile up past a layer. A metal complex's saddle is raised as its reactants are, and any other by the mean of its two sides. There are no hydrogen bonds between unlike species, so NH3 and H2O are hindered too much. In 5678 of our rev-vdW-DF2 calculations of a fragment or a saddle in a layer of another, made after this rule was chosen, the mean rise was 0.52 eV, and 0.80 eV by this rule, whose mean error was 0.50 eV (77% of the rises' mean size). 40% of those layers were of O, CO, Cl or F, and 75% on pure metals. A full layer can jam, since a step's products need their whole size in it, which can give a false lack of growth. Growth can be very sensitive to those sizes: making one residue 7% smaller cut one cycle's a hundredfold, and giving fragments that differ only in H their own sizes, in place of one, moved some onsets by over 200 K, in several functionals alike. The model also assumes that H crowds only H, that bare metal atoms crowd only each other, that a co-reactant's own O, N, halogen, Si, B, Al or Zn species crowd only each other (but for O beside a halide or oxide precursor), and that all the rest crowd each other. In DFT's layers those groups do crowd each other. The assumption stands in for a real layer's defects and for reactions on top of it, so the groups' amounts can add up to more than a real face holds. One further run has a single group. Where a layer was calculated in two cells, and its lone fragment binds more strongly in the wider one than in the narrower, that gain is left out, as is any smaller repulsion."}, "checks_against_measurements": ["This model missed our pass mark against published processes (70% of each outcome right, and temperatures within 50 K, better than guessing their median and 75% in order). So did an earlier version, whose cases guided its changes. It ran at its own doses, on flat faces, and is fitted to no case, but wasn't built blind to any. Growth counted, self-limited or not, at any temperature that the paper tried, unless one foreign solid stayed favoured. The figures are rev-vdW-DF2's. Its new cases are too few for a pass. Of 6 processes that grew the metal, it grew it in 3, but all of those are just old cases with one more dose. In 6 that grew an oxide or a nitride, it grew no metal, but nothing else either. For 7 precursors, its temperatures of decomposition were a mean 219 K from the published ones (42% of the absolute temperature; +162 K with its sign), or 120 K (23%; +40 K) if their carbon can become graphite, against 85 K for guessing their median. Many of the published ones are only upper bounds, and one is disputed. On the old cases, which are no test of the changes, it grew the metal in 19 of the 24 that did (RPBE in 4, and rev-vdW-DF2 in 2 if every adsorbate crowds every other), and wrongly in 3 of the 11 that didn't. It was off by 78 K (16%; +58 K) in 18 lowest reported temperatures of growth, against 47 K for guessing, and by 267 K (50%; +255 K) in 8 of decomposition, or 126 K (24%; +37 K) with graphite, against 86 K. Temperatures outside 50 to 650 °C count as those ends, and without graphite 9 of the 15 precursors didn't decompose below 650 °C. Most of the processes that grew the metal burn the ligands of Ru, Rh or Ir, and none confirms the model's growth from a chloride, or of a silicide or an aluminide.", "Against the tabulated enthalpies of 26 whole reactions of 12 precursors (halides, carbonyls and RuO₄), for each molecule of precursor, the mean absolute error was 1.57 eV (47% of the mean size) in rev-vdW-DF2, 1.59 (47%) in r²SCAN+rVV10, 1.94 (57%) in optB88-vdW and 1.76 (52%) in RPBE. Every one was too far uphill in every method, so the methods' spread doesn't show this error. VASP repeated three of them in all but RPBE, and was a further 0.05 to 0.36 eV uphill (2% to 13% of the error). In rev-vdW-DF2, 93 differences between them of over 0.3 eV (5.1 on average) were 15% off, and 95% had the right sign. So rev-vdW-DF2 missed our pass mark (0.5 eV and 15%). For 3 that burn two precursors' ligands, the mean absolute error was 5.53 eV (8.9% of the mean size) in rev-vdW-DF2, 4.46 (7.1%) in r²SCAN+rVV10, 5.67 (9.1%) in optB88-vdW and 4.88 (7.8%) in RPBE. So rev-vdW-DF2 missed our pass mark (the same).", "Against 15 barriers of small molecules on Ru, Rh, Ir and NiAl, derived from measurements (three are those of functionals that match molecular beams, one of them RPBE), the mean absolute error was 0.41 eV (46% of the mean size) in rev-vdW-DF2, 0.50 (55%) in r²SCAN+rVV10, 0.35 (39%) in optB88-vdW and 0.16 (18%) in RPBE. On average rev-vdW-DF2 put the 7 from the gas 0.56 eV (77%) too low, the 5 splittings on the surface 0.29 eV (31%) too low and the 3 recombinations 0.28 eV (22%) too high. In rev-vdW-DF2, 29 differences between them of over 0.2 eV (0.87 on average) were 58% off, and 86% had the right sign. So rev-vdW-DF2 missed our pass mark (0.2 eV and 25%, with differences under 50% off and 85% right in sign). RPBE met it. Trends between faces are barely tested. No measured case had a halogen, a precursor or a large ligand, or was on Mo or a silicide.", "Against 9 binding energies of H, O and small molecules on Ru, Rh and Ir, derived from measurements, the mean absolute error was 0.33 eV (29% of the mean size) in rev-vdW-DF2, 0.49 (43%) in r²SCAN+rVV10, 0.33 (29%) in optB88-vdW and 0.29 (25%) in RPBE. In rev-vdW-DF2, all of them were too strong. RPBE's error is mostly that of NH₃ and two alkanes, which it binds too weakly or not at all. In rev-vdW-DF2, 7 differences between them of over 0.2 eV (0.61 on average) were 25% off, and 100% had the right sign. So rev-vdW-DF2 missed our pass mark (0.2 eV and 25%, with differences under 50% off and 85% right in sign). Trends between faces are barely tested. No measured case had a halogen, a precursor or a large ligand, or was on Mo or a compound."], "this_network": {"fragments": 95, "steps": {"with a saddle": 128, "with no saddle on their lowest proposed path": 2, "with an estimated top": 3}, "layers": 13}, "how_steps_are_given": "Each functional's list is the reaction energy and the barrier (electronic, in eV), and log10 of the rate constant per second at 200, 300 and 400 °C. All are for the bare face, and count from reactants that lie apart, so crowding changes them. A rate is the constant times each reactant's coverage, and a landing's is for one site at its dose's pressure. The bonds and the prefactor are rev-vdW-DF2's, and the prefactor goes with the electronic barrier at 300 °C. The lists of fastest steps rank only scissions, chosen transfers and desorption, and not additions or most other reverse steps, which may be faster.", "cycle": {"simulation": "rev-vdW-DF2's at 400 °C", "outcome": "self-limited growth", "its last cycle's balance for each Ru atom, to two figures, without traces but with side reactions, which an endless supply of gas can make huge": "Ru(EtCp)(dmpd)(g) + 2.5e+06 HCOOH(g) → Ru(s) + 2.4e+06 CO2(g) + 110000 CO(g) + 2.4e+06 H2(g) + 110000 H2O(g)", "route": "One closed route along that cycle's net flows, for one unit of Ru. Others run beside it, so its net reaction needn't be the balance.", "net": {"reaction": "Ru(EtCp)(dmpd)(g) + 14 HCOOH(g) → Ru(s) + 28 CO(g) + 24 H2(g)", "electronic energy, and free energy at 200, 300 and 400 °C with each gas at 1 bar, in eV": {"rev-vdW-DF2": [35.37, 4.66, -0.44, -5.58], "r²SCAN+rVV10": [38.64, 7.93, 2.83, -2.31], "optB88-vdW": [32.92, 2.22, -2.89, -8.03], "RPBE": [30.07, -0.63, -5.74, -10.88]}, "agreement": "The functionals disagree on the sign at 300 °C, where they differ by up to 8.57 eV, or 288% of its mean size.", "by_other_methods": {"about": "Enthalpy at 298 K, partly from measurement. The gases and the solid's free atoms are in each method, in Gaussians, with rev-vdW-DF2's vibrations. The atoms condense by their elements' measured enthalpies of sublimation (CRC Handbook, 2000), and a compound forms from its elements in rev-vdW-DF2. It has no spin–orbit coupling, whose lowering of a heavy atom would put deposition further downhill. No rate or simulation uses it. Against the tabulated enthalpies of 12 reductions of gaseous halides and oxides by H₂, the mean absolute error was 0.46 eV (20% of the mean size) in ωB97M-V, 0.55 (23%) in ωB97M(2) and 0.35 (15%) in CCSD(T). So ωB97M-V missed our pass mark (0.5 eV and 15%). On the 26 reactions by which the slabs' methods were checked, the mean absolute error was 0.72 eV (21% of the mean size) in ωB97M-V, 0.85 (25%) in ωB97M(2) and 0.32 (9.4%) in CCSD(T). On the 3 that burn ligands, the mean absolute error was 1.68 eV (2.7% of the mean size) in ωB97M-V, 1.68 (2.7%) in ωB97M(2) and 0.32 (2.1%) in CCSD(T) (on the 1 that gave a value). No scored case had Rh or Ir.", "enthalpy_at_25_°C_eV": {"CCSD(T)": 20.87, "ωB97M-V": 22.64, "ωB97M(2)": 22.37}}}, "doses": [{"dose": "Ru(EtCp)(dmpd)", "sum": "Ru(EtCp)(dmpd)(g) → Ru(s) + CCHCHC(C)CHC* + CCHCHC* + CCHC* + 7 H2(g)", "steps": [{"step": "Ru(EtCp)(dmpd)(g) → Ru(EtCp)(dmpd)*", "rev-vdW-DF2": [-1.49, 0.0, 3.7, 3.6, 3.6], "r²SCAN+rVV10": [-1.93, 0.0, 3.7, 3.6, 3.6], "optB88-vdW": [-1.49, 0.0, 3.7, 3.6, 3.6], "RPBE": [0.62, 0.62, -7.1, -5.9, -5.0]}, {"step": "Ru(EtCp)(dmpd)* → Ru(CH3C(CH)CHC(CH2)CH3)(EtCp)* + H*", "rev-vdW-DF2": [-2.95, 0.38, 10.8, 11.2, 11.5], "r²SCAN+rVV10": [-3.11, 0.36, 11.1, 11.4, 11.6], "optB88-vdW": [-2.75, 0.55, 9.0, 9.7, 10.2], "RPBE": [-1.98, 1.07, 3.5, 5.1, 6.3], "bonds_at_the_saddle": "C–H 1.45 Å", "log10_prefactor": 14.5}, {"step": "Ru(CH3C(CH)CHC(CH2)CH3)(EtCp)* → Ru(EtCp)* + CH3C(CH)CHC(CH2)CH3*", "rev-vdW-DF2": [-0.31, 0.37, 9.3, 9.9, 10.4], "r²SCAN+rVV10": [-0.4, 0.34, 9.7, 10.2, 10.6], "optB88-vdW": [-0.29, 0.43, 8.7, 9.4, 9.9], "RPBE": [-0.49, 0.33, 9.8, 10.3, 10.7], "bonds_at_the_saddle": "Ru–C 2.72 Å", "log10_prefactor": 13.2}, {"step": "Ru(EtCp)* → Ru(cyclo[C(CHCH3)CHCHCHCH])* + H*", "rev-vdW-DF2": [-0.16, 0.72, 6.3, 7.3, 8.1], "r²SCAN+rVV10": [-0.23, 0.71, 6.4, 7.4, 8.2], "optB88-vdW": [0.09, 0.83, 5.1, 6.3, 7.2], "RPBE": [0.87, 1.09, 2.3, 4.0, 5.3], "bonds_at_the_saddle": "C–H 1.62 Å", "log10_prefactor": 13.6}, {"step": "Ru(cyclo[C(CHCH3)CHCHCHCH])* → Ru* + cyclo[C(CHCH3)CHCHCHCH]*", "rev-vdW-DF2": [-0.47, 0.45, 7.8, 8.7, 9.4], "r²SCAN+rVV10": [-0.49, 0.44, 8.0, 8.9, 9.5], "optB88-vdW": [-0.51, 0.43, 8.1, 8.9, 9.6], "RPBE": [-0.56, 0.45, 7.9, 8.8, 9.4], "bonds_at_the_saddle": "Ru–C 2.54 Å", "log10_prefactor": 12.7}, {"step": "CH3C(CH)CHC(CH2)CH3* → CH3C(C)CHC(CH2)CH3* + H*", "rev-vdW-DF2": [-0.42, 0.18, 12.1, 12.3, 12.5], "r²SCAN+rVV10": [-0.47, 0.18, 12.1, 12.4, 12.5], "optB88-vdW": [-0.4, 0.21, 11.8, 12.1, 12.3], "RPBE": [-0.41, 0.2, 11.9, 12.2, 12.4], "bonds_at_the_saddle": "C–H 1.56 Å", "log10_prefactor": 13.9}, {"step": "CH3C(C)CHC(CH2)CH3* → CH3C(C)CHC(CH)CH3* + H*", "rev-vdW-DF2": [-0.51, 0.31, 10.9, 11.3, 11.6], "r²SCAN+rVV10": [-0.6, 0.26, 11.5, 11.8, 12.0], "optB88-vdW": [-0.42, 0.4, 10.0, 10.6, 11.0], "RPBE": [-0.48, 0.34, 10.6, 11.1, 11.4], "bonds_at_the_saddle": "C–H 1.48 Å", "log10_prefactor": 14.0}, {"step": "CH3C(C)CHC(CH)CH3* → CH3C(C)CHC(C)CH3* + H*", "rev-vdW-DF2": [-0.4, 0.16, 12.3, 12.5, 12.6], "r²SCAN+rVV10": [-0.44, 0.16, 12.4, 12.6, 12.7], "optB88-vdW": [-0.39, 0.19, 12.1, 12.3, 12.5], "RPBE": [-0.4, 0.17, 12.2, 12.4, 12.6], "bonds_at_the_saddle": "C–H 1.56 Å", "log10_prefactor": 13.9}, {"step": "cyclo[C(CHCH3)CHCHCHCH]* → cyclo[C(CHCH2)CHCHCHCH]* + H*", "rev-vdW-DF2": [-0.41, 0.56, 8.0, 8.8, 9.4], "r²SCAN+rVV10": [-0.52, 0.54, 8.2, 9.0, 9.6], "optB88-vdW": [-0.26, 0.66, 6.9, 7.9, 8.7], "RPBE": [-0.18, 0.69, 6.5, 7.6, 8.4], "bonds_at_the_saddle": "C–H 1.38 Å", "log10_prefactor": 13.7}, {"step": "cyclo[C(CHCH2)CHCHCHCH]* → cyclo[C(CHCH)CHCHCHCH]* + H*", "rev-vdW-DF2": [-0.18, 0.42, 9.8, 10.3, 10.7], "r²SCAN+rVV10": [-0.22, 0.42, 9.8, 10.4, 10.8], "optB88-vdW": [-0.1, 0.49, 9.0, 9.7, 10.2], "RPBE": [-0.09, 0.5, 8.9, 9.6, 10.1], "bonds_at_the_saddle": "C–H 1.59 Å", "log10_prefactor": 14.0}, {"step": "CH3C(C)CHC(C)CH3* → CH3C(C)CH* + CH3CC*", "rev-vdW-DF2": [0.49, 1.47, -1.6, 1.1, 2.9], "r²SCAN+rVV10": [0.43, 1.51, -2.0, 0.7, 2.6], "optB88-vdW": [0.57, 1.55, -2.4, 0.4, 2.4], "RPBE": [0.4, 1.47, -1.5, 1.1, 2.9], "bonds_at_the_saddle": "C–C 2.09 Å", "log10_prefactor": 14.0}, {"step": "cyclo[C(CHCH)CHCHCHCH]* → cyclo[C(CHC)CHCHCHCH]* + H*", "rev-vdW-DF2": [-0.24, 0.36, 10.5, 11.0, 11.4], "r²SCAN+rVV10": [-0.29, 0.35, 10.5, 11.0, 11.4], "optB88-vdW": [-0.18, 0.4, 10.0, 10.6, 11.0], "RPBE": [-0.21, 0.38, 10.2, 10.8, 11.2], "bonds_at_the_saddle": "C–H 1.61 Å", "log10_prefactor": 14.1}, {"step": "cyclo[C(CHC)CHCHCHCH]* → CHCHCHC(CH)CHC*", "rev-vdW-DF2": [0.29, 0.95, 3.1, 4.8, 6.0], "r²SCAN+rVV10": [0.22, 1.0, 2.5, 4.3, 5.5], "optB88-vdW": [0.44, 1.01, 2.5, 4.2, 5.5], "RPBE": [0.43, 1.0, 2.5, 4.3, 5.5], "bonds_at_the_saddle": "C–C 1.99 Å", "log10_prefactor": 13.1}, {"step": "CHCHCHC(CH)CHC* → CCHCHC(CH)CHC* + H*", "rev-vdW-DF2": [-0.34, 0.25, 11.5, 11.8, 12.1], "r²SCAN+rVV10": [-0.38, 0.25, 11.5, 11.8, 12.1], "optB88-vdW": [-0.31, 0.27, 11.2, 11.6, 11.9], "RPBE": [-0.33, 0.25, 11.4, 11.8, 12.0], "bonds_at_the_saddle": "C–H 1.60 Å", "log10_prefactor": 14.0}, {"step": "CCHCHC(CH)CHC* → CCHCHC(C)CHC* + H*", "rev-vdW-DF2": [-0.23, 0.34, 10.6, 11.2, 11.6], "r²SCAN+rVV10": [-0.27, 0.39, 10.1, 10.7, 11.2], "optB88-vdW": [-0.18, 0.29, 11.2, 11.6, 12.0], "RPBE": [-0.19, 0.18, 12.4, 12.6, 12.8], "bonds_at_the_saddle": "C–H 1.61 Å", "log10_prefactor": 14.2}, {"step": "CH3C(C)CH* → CH3C(C)C* + H*", "rev-vdW-DF2": [0.07, 0.63, 7.6, 8.6, 9.3], "r²SCAN+rVV10": [0.05, 0.65, 7.5, 8.5, 9.2], "optB88-vdW": [0.16, 0.71, 6.8, 7.9, 8.7], "RPBE": [0.14, 0.7, 6.9, 8.0, 8.7], "bonds_at_the_saddle": "C–H 1.66 Å", "log10_prefactor": 14.2}, {"step": "CH3C(C)C* → CH3CC* + C*", "rev-vdW-DF2": [-0.26, 0.82, 5.0, 6.5, 7.6], "r²SCAN+rVV10": [-0.4, 0.82, 5.1, 6.6, 7.6], "optB88-vdW": [-0.23, 0.82, 5.0, 6.5, 7.6], "RPBE": [-0.21, 0.84, 4.9, 6.4, 7.5], "bonds_at_the_saddle": "C–C 2.05 Å", "log10_prefactor": 13.8}, {"step": "CH3CC* → CH3C* + C*", "times": "2", "rev-vdW-DF2": [-0.33, 0.95, 3.1, 4.8, 6.0], "r²SCAN+rVV10": [-0.43, 0.98, 2.9, 4.6, 5.9], "optB88-vdW": [-0.35, 0.95, 3.2, 4.9, 6.1], "RPBE": [-0.28, 0.96, 3.0, 4.7, 5.9], "bonds_at_the_saddle": "C–C 2.07 Å", "log10_prefactor": 13.2}, {"step": "CH3C* → CH2C* + H*", "times": "2", "rev-vdW-DF2": [-0.1, 0.47, 8.3, 8.9, 9.4], "r²SCAN+rVV10": [-0.18, 0.42, 8.8, 9.3, 9.8], "optB88-vdW": [-0.01, 0.56, 7.3, 8.1, 8.7], "RPBE": [0.08, 0.64, 6.5, 7.5, 8.2], "bonds_at_the_saddle": "C–H 1.61 Å", "log10_prefactor": 13.1}, {"step": "CH2C* → CHC* + H*", "times": "2", "rev-vdW-DF2": [-0.1, 0.81, 6.2, 7.5, 8.4], "r²SCAN+rVV10": [-0.18, 0.77, 6.6, 7.8, 8.7], "optB88-vdW": [0.03, 0.94, 4.8, 6.3, 7.4], "RPBE": [0.05, 0.93, 4.9, 6.4, 7.4], "bonds_at_the_saddle": "C–H 1.48 Å", "log10_prefactor": 14.6}, {"step": "CHC* + C* → CCHC*", "times": "2", "rev-vdW-DF2": [0.33, 1.23, 0.0, 2.3, 3.9], "r²SCAN+rVV10": [0.47, 1.34, -1.1, 1.4, 3.1], "optB88-vdW": [0.3, 1.25, -0.1, 2.2, 3.8], "RPBE": [0.27, 1.23, 0.1, 2.3, 3.9], "bonds_at_the_saddle": "C–C 1.90 Å", "log10_prefactor": 13.1}, {"step": "CCHC* + H* → CHCHC*", "rev-vdW-DF2": [-0.09, 0.56, 7.3, 8.3, 9.1], "r²SCAN+rVV10": [-0.06, 0.6, 6.9, 8.0, 8.8], "optB88-vdW": [-0.17, 0.56, 7.3, 8.4, 9.1], "RPBE": [-0.14, 0.56, 7.3, 8.4, 9.1], "bonds_at_the_saddle": "C–H 1.67 Å", "log10_prefactor": 13.3}, {"step": "CHCHC* + C* → CCHCHC*", "rev-vdW-DF2": [-0.28, 1.02, 2.0, 3.9, 5.3], "r²SCAN+rVV10": [-0.14, 1.16, 0.5, 2.7, 4.2], "optB88-vdW": [-0.3, 1.04, 1.8, 3.8, 5.1], "RPBE": [-0.34, 1.01, 2.1, 4.0, 5.4], "bonds_at_the_saddle": "C–C 2.00 Å", "log10_prefactor": 12.9}, {"step": "2 H* → H2*, with no saddle by assumption", "times": "7", "note": "Many starts of H2* fell apart as they relaxed on the learned potential PET-MAD, so the simulation lets it split and rejoin with no saddle, beside any path that has one. DFT didn't test that.", "reaction_energy_eV": {"rev-vdW-DF2": 0.71, "r²SCAN+rVV10": 0.77, "optB88-vdW": 0.67, "RPBE": 0.66}}, {"step": "H2* → H2(g)", "times": "7", "rev-vdW-DF2": [0.52, 0.52, 9.1, 9.9, 10.5], "r²SCAN+rVV10": [0.69, 0.69, 7.3, 8.5, 9.3], "optB88-vdW": [0.44, 0.44, 9.9, 10.6, 11.1], "RPBE": [0.28, 0.28, 11.6, 12.0, 12.3], "log10_prefactor": 14.5}, {"step": "Ru* → Ru(s)", "reaction_energy_eV": {"rev-vdW-DF2": -1.34, "r²SCAN+rVV10": -1.37, "optB88-vdW": -1.26, "RPBE": -1.24}}]}, {"dose": "HCOOH", "sum": "CCHCHC(C)CHC* + CCHCHC* + 14 HCOOH(g) + CCHC* → 28 CO(g) + 17 H2(g)", "steps": [{"step": "CCHCHC(C)CHC* → CCHCHCCHC* + C*", "rev-vdW-DF2": [-0.17, 0.99, 3.0, 4.8, 6.1], "r²SCAN+rVV10": [-0.28, 1.05, 2.4, 4.3, 5.7], "optB88-vdW": [-0.17, 0.9, 4.0, 5.6, 6.8], "RPBE": [-0.19, 0.83, 4.7, 6.3, 7.3], "bonds_at_the_saddle": "C–C 2.16 Å", "log10_prefactor": 13.5}, {"step": "CCHCHCCHC* → CCHCHC* + CHC*", "rev-vdW-DF2": [-0.03, 1.11, 2.3, 4.3, 5.7], "r²SCAN+rVV10": [-0.11, 1.12, 2.2, 4.2, 5.6], "optB88-vdW": [0.01, 1.16, 1.7, 3.8, 5.3], "RPBE": [-0.05, 1.13, 2.1, 4.1, 5.6], "bonds_at_the_saddle": "C–C 1.89 Å", "log10_prefactor": 14.0}, {"step": "CCHCHC* → CHCHC* + C*", "times": "2", "rev-vdW-DF2": [0.28, 1.3, -0.4, 1.9, 3.6], "r²SCAN+rVV10": [0.14, 1.3, -0.4, 2.0, 3.6], "optB88-vdW": [0.3, 1.33, -0.7, 1.7, 3.4], "RPBE": [0.34, 1.35, -1.0, 1.5, 3.2], "bonds_at_the_saddle": "C–C 2.00 Å", "log10_prefactor": 13.4}, {"step": "HCOOH(g) → HCOOH*", "times": "14", "rev-vdW-DF2": [-0.84, 0.0, 5.1, 5.0, 5.0], "r²SCAN+rVV10": [-1.02, 0.0, 5.1, 5.0, 5.0], "optB88-vdW": [-0.86, 0.0, 5.1, 5.0, 5.0], "RPBE": [-0.19, 0.0, 3.1, 2.9, 2.8]}, {"step": "CHCHC* → CCHC* + H*", "times": "2", "rev-vdW-DF2": [0.09, 0.65, 7.6, 8.6, 9.3], "r²SCAN+rVV10": [0.06, 0.66, 7.5, 8.5, 9.2], "optB88-vdW": [0.17, 0.73, 6.7, 7.9, 8.7], "RPBE": [0.14, 0.7, 7.0, 8.1, 8.9], "bonds_at_the_saddle": "C–H 1.67 Å", "log10_prefactor": 14.3}, {"step": "HCOOH* → COOH* + H*", "times": "14", "rev-vdW-DF2": [-0.73, 0.22, 10.9, 11.1, 11.2], "r²SCAN+rVV10": [-0.86, 0.06, 12.6, 12.6, 12.5], "optB88-vdW": [-0.64, 0.34, 9.6, 10.1, 10.4], "RPBE": [-0.55, 0.55, 7.4, 8.3, 8.8], "bonds_at_the_saddle": "C–H 1.35 Å", "log10_prefactor": 13.1}, {"step": "CCHC* → CHC* + C*", "times": "3", "rev-vdW-DF2": [-0.33, 0.91, 4.3, 5.9, 7.1], "r²SCAN+rVV10": [-0.47, 0.86, 4.7, 6.3, 7.4], "optB88-vdW": [-0.3, 0.95, 3.9, 5.6, 6.8], "RPBE": [-0.27, 0.96, 3.7, 5.5, 6.7], "bonds_at_the_saddle": "C–C 1.90 Å", "log10_prefactor": 13.9}, {"step": "COOH* → CO* + OH*", "times": "14", "rev-vdW-DF2": [-0.81, 0.45, 9.2, 10.0, 10.6], "r²SCAN+rVV10": [-0.89, 0.49, 8.8, 9.7, 10.3], "optB88-vdW": [-0.85, 0.4, 9.7, 10.4, 10.9], "RPBE": [-0.79, 0.43, 9.4, 10.2, 10.7], "bonds_at_the_saddle": "C–O 1.69 Å", "log10_prefactor": 14.0}, {"step": "CO* → CO(g)", "times": "28", "rev-vdW-DF2": [2.03, 2.03, -5.3, -1.7, 0.8], "r²SCAN+rVV10": [2.22, 2.22, -7.3, -3.4, -0.6], "optB88-vdW": [1.99, 1.99, -4.8, -1.3, 1.1], "RPBE": [1.65, 1.65, -1.2, 1.7, 3.7], "log10_prefactor": 16.2}, {"step": "OH* + C* → COH*", "times": "14", "rev-vdW-DF2": [0.27, 1.41, -2.0, 0.6, 2.5], "r²SCAN+rVV10": [0.45, 1.58, -3.8, -0.8, 1.2], "optB88-vdW": [0.27, 1.4, -1.9, 0.7, 2.5], "RPBE": [0.01, 1.25, -0.2, 2.1, 3.7], "bonds_at_the_saddle": "C–O 2.02 Å", "log10_prefactor": 13.0}, {"step": "COH* → CO* + H*", "times": "14", "rev-vdW-DF2": [-0.74, 1.0, 3.8, 5.4, 6.5], "r²SCAN+rVV10": [-0.82, 1.03, 3.5, 5.1, 6.2], "optB88-vdW": [-0.79, 1.05, 3.3, 4.9, 6.1], "RPBE": [-0.88, 1.12, 2.5, 4.3, 5.5], "bonds_at_the_saddle": "O–H 1.31 Å", "log10_prefactor": 14.2}, {"step": "CHC* + H* → C2H2*", "times": "4", "rev-vdW-DF2": [0.07, 0.75, 5.4, 6.8, 7.8], "r²SCAN+rVV10": [0.15, 0.8, 4.9, 6.4, 7.5], "optB88-vdW": [0.02, 0.75, 5.4, 6.9, 7.8], "RPBE": [0.01, 0.74, 5.5, 6.9, 7.9], "bonds_at_the_saddle": "C–H 1.59 Å", "log10_prefactor": 13.4}, {"step": "C2H2* → 2 CH*", "times": "4", "rev-vdW-DF2": [-0.42, 0.8, 4.8, 6.2, 7.2], "r²SCAN+rVV10": [-0.53, 0.82, 4.5, 6.0, 7.0], "optB88-vdW": [-0.45, 0.78, 5.0, 6.3, 7.3], "RPBE": [-0.38, 0.79, 4.9, 6.3, 7.3], "bonds_at_the_saddle": "C–C 2.09 Å", "log10_prefactor": 13.2}, {"step": "CH* → C* + H*", "times": "8", "rev-vdW-DF2": [0.05, 0.84, 5.2, 6.6, 7.6], "r²SCAN+rVV10": [-0.04, 0.82, 5.4, 6.8, 7.8], "optB88-vdW": [0.11, 0.9, 4.6, 6.1, 7.2], "RPBE": [0.12, 0.9, 4.7, 6.2, 7.2], "bonds_at_the_saddle": "C–H 1.62 Å", "log10_prefactor": 14.1}, {"step": "2 H* → H2*", "times": "17", "rev-vdW-DF2": [0.71, 0.75, 5.9, 7.5, 8.5], "r²SCAN+rVV10": [0.77, 0.79, 5.4, 7.0, 8.2], "optB88-vdW": [0.67, 0.72, 6.4, 7.9, 8.9], "RPBE": [0.66, 0.7, 6.5, 7.9, 9.0], "bonds_at_the_saddle": "H–H 1.18 Å", "log10_prefactor": 14.1}, {"step": "H2* → H2(g)", "times": "17", "values": "as above"}]}]}, "competing_reactions": {"fastest_steps_of_each_reactant_and_ligand": {"Ru(EtCp)(dmpd)*": [{"step": "Ru(EtCp)(dmpd)* → Ru(CH3C(CH)CHC(CH2)CH3)(EtCp)* + H*", "values": "as above"}, {"step": "Ru(EtCp)(dmpd)* → Ru(cyclo[C(CHCH3)CHCHCHCH])(dmpd)* + H*", "rev-vdW-DF2": [-2.78, 0.31, 10.2, 10.6, 10.9], "r²SCAN+rVV10": [-3.01, 0.33, 9.9, 10.4, 10.7], "optB88-vdW": [-2.47, 0.43, 8.9, 9.5, 10.0], "RPBE": [-1.11, 0.55, 7.6, 8.4, 9.1], "bonds_at_the_saddle": "C–H 1.43 Å", "log10_prefactor": 13.3}, {"step": "Ru(EtCp)(dmpd)* → Ru(EtCp)* + dmpd*", "note": "Its top isn't a converged saddle, but is held where a learned potential's was.", "rev-vdW-DF2": [-2.82, 0.77, 5.0, 6.3, 7.2], "r²SCAN+rVV10": [-3.05, 0.83, 4.3, 5.8, 6.8], "optB88-vdW": [-2.63, 0.8, 4.6, 6.0, 7.0], "RPBE": [-2.04, 0.89, 3.7, 5.3, 6.3], "log10_prefactor": 13.1}, {"step": "Ru(EtCp)(dmpd)* → Ru(EtCp)(dmpd)(g)", "rev-vdW-DF2": [1.49, 1.49, 1.3, 4.0, 6.0], "r²SCAN+rVV10": [1.93, 1.93, -3.4, 0.2, 2.7], "optB88-vdW": [1.49, 1.49, 1.3, 4.0, 6.0], "RPBE": [-0.62, 0.0, 13.0, 13.1, 13.1], "log10_prefactor": 17.2}], "HCOOH*": [{"step": "HCOOH* → HCOO* + H*", "rev-vdW-DF2": [-1.07, 0.31, 11.7, 12.0, 12.2], "r²SCAN+rVV10": [-1.23, 0.32, 11.6, 11.9, 12.1], "optB88-vdW": [-1.06, 0.33, 11.6, 11.9, 12.1], "RPBE": [-0.86, 0.39, 10.9, 11.4, 11.7], "bonds_at_the_saddle": "O–H 1.45 Å", "log10_prefactor": 14.7}, {"step": "HCOOH* → COOH* + H*", "values": "as above"}, {"step": "HCOOH* → HCO* + OH*", "rev-vdW-DF2": [-0.51, 0.26, 9.7, 10.1, 10.4], "r²SCAN+rVV10": [-0.65, 0.23, 10.1, 10.4, 10.7], "optB88-vdW": [-0.46, 0.25, 9.8, 10.2, 10.5], "RPBE": [-0.05, 0.57, 6.5, 7.4, 8.1], "bonds_at_the_saddle": "C–O 1.95 Å", "log10_prefactor": 12.4}, {"step": "HCOOH* → HCOOH(g)", "rev-vdW-DF2": [0.84, 0.84, 8.0, 9.4, 10.4], "r²SCAN+rVV10": [1.02, 1.02, 6.1, 7.8, 9.0], "optB88-vdW": [0.86, 0.86, 7.7, 9.2, 10.2], "RPBE": [0.19, 0.19, 13.0, 13.1, 13.1], "log10_prefactor": 16.8}], "dmpd*": [{"step": "dmpd* → CH3C(CH)CHC(CH2)CH3* + H*", "rev-vdW-DF2": [-0.44, 0.32, 10.8, 11.2, 11.5], "r²SCAN+rVV10": [-0.46, 0.3, 11.1, 11.5, 11.7], "optB88-vdW": [-0.41, 0.39, 10.1, 10.6, 11.0], "RPBE": [-0.43, 0.35, 10.5, 11.0, 11.3], "bonds_at_the_saddle": "C–H 1.56 Å", "log10_prefactor": 14.1}], "(EtCp)*": [{"step": "(EtCp)* → cyclo[C(CHCH3)CHCHCHCH]* + H*", "rev-vdW-DF2": [-0.63, 0.17, 12.1, 12.3, 12.4], "r²SCAN+rVV10": [-0.68, 0.17, 12.1, 12.2, 12.4], "optB88-vdW": [-0.57, 0.24, 11.4, 11.7, 11.9], "RPBE": [-0.48, 0.24, 11.3, 11.6, 11.8], "bonds_at_the_saddle": "C–H 1.46 Å", "log10_prefactor": 13.7}]}, "the_precursor_alone": {"about": "One dose and purge of the precursor on the clean face at 400 °C, in rev-vdW-DF2's simulation.", "gases_given_off_less_taken_up_per_nm2": {"H2(g)": 9.0, "Ru(EtCp)(dmpd)(g)": -1.3}, "left_on_each_nm2": {"CCHCHC*": 2.2, "CCHCHC(C)CHC*": 1.1, "CCHC*": 0.38, "CCHCHCCHC*": 0.095}, "one_of_its_routes": "Ru(EtCp)(dmpd)(g) → Ru(s) + CCHCHC(C)CHC* + CCHCHC* + CCHC* + 7 H2(g)", "steps": [{"step": "Ru(EtCp)(dmpd)(g) → Ru(EtCp)(dmpd)*", "values": "as above"}, {"step": "Ru(EtCp)(dmpd)* → Ru(CH3C(CH)CHC(CH2)CH3)(EtCp)* + H*", "values": "as above"}, {"step": "Ru(CH3C(CH)CHC(CH2)CH3)(EtCp)* → Ru(EtCp)* + CH3C(CH)CHC(CH2)CH3*", "values": "as above"}, {"step": "Ru(EtCp)* → Ru(cyclo[C(CHCH3)CHCHCHCH])* + H*", "values": "as above"}, {"step": "Ru(cyclo[C(CHCH3)CHCHCHCH])* → Ru* + cyclo[C(CHCH3)CHCHCHCH]*", "values": "as above"}, {"step": "CH3C(CH)CHC(CH2)CH3* → CH3C(C)CHC(CH2)CH3* + H*", "values": "as above"}, {"step": "CH3C(C)CHC(CH2)CH3* → CH3C(C)CHC(CH)CH3* + H*", "values": "as above"}, {"step": "CH3C(C)CHC(CH)CH3* → CH3C(C)CHC(C)CH3* + H*", "values": "as above"}, {"step": "cyclo[C(CHCH3)CHCHCHCH]* → cyclo[C(CHCH2)CHCHCHCH]* + H*", "values": "as above"}, {"step": "cyclo[C(CHCH2)CHCHCHCH]* → cyclo[C(CHCH)CHCHCHCH]* + H*", "values": "as above"}, {"step": "CH3C(C)CHC(C)CH3* → CH3C(C)CH* + CH3CC*", "values": "as above"}, {"step": "cyclo[C(CHCH)CHCHCHCH]* → cyclo[C(CHC)CHCHCHCH]* + H*", "values": "as above"}, {"step": "cyclo[C(CHC)CHCHCHCH]* → CHCHCHC(CH)CHC*", "values": "as above"}, {"step": "CHCHCHC(CH)CHC* → CCHCHC(CH)CHC* + H*", "values": "as above"}, {"step": "CCHCHC(CH)CHC* → CCHCHC(C)CHC* + H*", "values": "as above"}, {"step": "CH3C(C)CH* → CH3C(C)C* + H*", "values": "as above"}, {"step": "CH3C(C)C* → CH3CC* + C*", "values": "as above"}, {"step": "CH3CC* → CH3C* + C*", "times": "2", "values": "as above"}, {"step": "CH3C* → CH2C* + H*", "times": "2", "values": "as above"}, {"step": "CH2C* → CHC* + H*", "times": "2", "values": "as above"}, {"step": "CHC* + C* → CCHC*", "times": "2", "values": "as above"}, {"step": "CCHC* + H* → CHCHC*", "values": "as above"}, {"step": "CHCHC* + C* → CCHCHC*", "values": "as above"}, {"step": "2 H* → H2*, with no saddle by assumption", "times": "7", "values": "as above"}, {"step": "H2* → H2(g)", "times": "7", "values": "as above"}, {"step": "Ru* → Ru(s)", "values": "as above"}]}, "by_thermodynamics": {"about": "Each reactant's most favourable overall reaction by itself or with the film, whatever its rate, among the calculated solids and this network's gases, by rev-vdW-DF2's free energy at 300 °C.", "Ru(EtCp)(dmpd)": {"reaction": "Ru(EtCp)(dmpd)(g) → Ru(s) + 9 C(s) + 5 CH4(g)", "electronic energy, and free energy at 200, 300 and 400 °C with each gas at 1 bar, in eV": {"rev-vdW-DF2": [-5.27, -7.92, -8.41, -8.88], "r²SCAN+rVV10": [-5.35, -8.01, -8.5, -8.97], "optB88-vdW": [-5.42, -8.07, -8.56, -9.03], "RPBE": [-4.61, -7.27, -7.76, -8.23]}, "agreement": "The functionals agree on the sign at 300 °C, where they differ by up to 0.80 eV, or 10% of its mean size."}, "HCOOH": {"reaction": "HCOOH(g) → 3/4 CO2(g) + 1/4 CH4(g) + 1/2 H2O(g)", "electronic energy, and free energy at 200, 300 and 400 °C with each gas at 1 bar, in eV": {"rev-vdW-DF2": [-0.48, -0.78, -0.84, -0.9], "r²SCAN+rVV10": [-0.51, -0.81, -0.87, -0.93], "optB88-vdW": [-0.5, -0.8, -0.86, -0.92], "RPBE": [-0.62, -0.92, -0.98, -1.04]}, "agreement": "The functionals agree on the sign at 300 °C, where they differ by up to 0.14 eV, or 16% of its mean size."}}, "decomposition_in_the_gas": {"method": "Single points in Gaussian bases in our DFT code, on PBE0-D3(BJ) structures, for the single steps that a search with the learned potential OrbMol-v2 found likeliest. Saddles have transition-state theory's rates, and bonds that break without one a ceiling, from rejoining at every collision. The rates are for 10 Pa of the vapour in 100 Pa of N2, and are forward ones alone, so less is lost where the products rejoin. Surfaces, chains and routes of several steps aren't counted, and can be far faster. Against 5 measured rates of silanes' and aluminium alkyls' eliminations at high pressure, the rates were off by a mean factor of 18.1 in ωB97M-V, 19.8 in PBE0-D3(BJ) and 86.0 in r²SCAN-D4. As free-energy barriers, in ωB97M-V, 8 differences between them of over 0.2 eV (0.68 on average) were 29% off, and 100% had the right sign. So ωB97M-V missed our pass mark (tenfold, with differences under 50% off and 85% right in sign). No transition metal's rate was checked, nor the slowing at low pressure. These rates aren't in the simulation.", "Ru(EtCp)(dmpd)": {"fastest_at_400_°C": "Ru(EtCp)(dmpd) → Ru(cyclo[C(CH2)CHCHCHCH])(dmpd) + CH3", "log10 of a ceiling on the calculated channels' forward rate per second at 200, 300 and 400 °C": {"ωB97M-V": [-18.6, -11.9, -7.2], "PBE0-D3(BJ)": [-16.9, -10.5, -6.0], "r²SCAN-D4": [-13.4, -7.6, -3.6], "ωB97M(2)": [-18.8, -12.1, -7.4]}}, "HCOOH": {"fastest_at_400_°C": "HCOOH → H2O + CO", "log10 of the calculated channels' forward rate per second at 200, 300 and 400 °C": {"ωB97M-V": [-18.4, -13.1, -9.4], "PBE0-D3(BJ)": [-18.0, -12.8, -9.1], "r²SCAN-D4": [-16.7, -11.7, -8.2], "ωB97M(2)": [-18.3, -13.0, -9.3], "CCSD(T)": [-18.4, -13.1, -9.3]}}}}, "simulated_growth": {"about": "Simulated every 25 °C. Growth is the metal's atoms a nm² in the last cycle, and counts from 0.15. It's unlimited, as in chemical vapour deposition, if it's over 30 or if a dose of the precursor by itself still deposits over a quarter as much after 200 to 1,900 s of it, on the shared steps, which lack any traps or routes that this cycle's add. That deposit may then still be changing, by tenfold or more. What one reactant deposits otherwise is named at about that share, and etching is a net loss of the metal. Such rates assume an endless supply of gas. Self-limited growth needn't be saturated, since the cycle may clear the residues that stop a reactant by itself. A window is where growth is self-limited, the metal's share of the deposit is within 9 at.% of the film's, the precursor doesn't go on depositing with its residues, and no foreign solid is named. One is named only if it's favoured at the end of every dose (in unlimited growth, of the precursor's), among the elements and the incomplete set of compounds, nearly all binary, that were calculated. The face also has to hold over one atom a nm² of each of its foreign elements, even if only in whole ligands, so a solid may be favoured within a window too. Of several, the one that gains most for each of its atoms is named, though another may be more stable. Where the cycles swing, and no solid passes that test in all of them, one that passes it in over half of them is named. All four functionals put every checked deposition from a halide, a carbonyl or RuO4 too far uphill, by about half of its enthalpy's mean size, so a lack of growth, or etching, may be false even where they agree.", "doubt": "The precursor's carbon has no sink in the model's main runs, so any that stays shuts the face, and limits the growth by assumption. A lack of deposition by the precursor alone, or a window's upper end, is therefore no sign that it's stable. In the other limit, if its carbon can also become graphite with no barrier, which may be too easy, the precursor alone first goes on depositing at 250 °C in rev-vdW-DF2. Only bare C atoms and chains become graphite, so any other fragments can jam the face, and delay that by over 100 K. At 325 °C in rev-vdW-DF2; 325 °C in r²SCAN+rVV10 the cycles don't settle, but swing, and their mean is given. Such swings need the model's uniform layer, and may not be real. Whether rev-vdW-DF2 has a window rests on which adsorbates are assumed to crowd each other.", "rev-vdW-DF2": {"outcomes": {"50 to 325 °C": "no growth of Ru, with solid C favoured", "350 to 375 °C": "self-limited growth, with solid C favoured", "400 to 650 °C": "self-limited growth"}, "°C": [100, 150, 200, 250, 300, 350, 400], "Ru in a cycle": [0, 0, 0, 0, 0.0088, 0.19, 1.3], "Ru from the precursor alone, with no sink for its carbon": [0, 0, 0, 0, 0, 0, 0], "Ru from the precursor alone, if its residues can form solids, and its carbon graphite, with no barrier": [0, 0, 0, 1.5, 3.6, 25, 530], "where_the_layer_swings_from_cycle_to_cycle_so_that_the_last_ones'_mean_is_given": "325 °C", "C left in broken ligands by its first dose": [20, 20, 20, 19, 19, 19, 19], "at_325_°C_where_the_cycles_give_no_growth": {"left_on_each_nm2": {"O*": 8.9, "CCHCHC*": 3.7, "C*": 0.27, "CCHC*": 0.17}}}, "r²SCAN+rVV10": {"outcomes": {"50 to 350 °C": "no growth of Ru, with solid C favoured", "375 to 400 °C": "self-limited growth, with solid C favoured", "425 to 650 °C": "self-limited growth"}, "°C": [100, 150, 200, 250, 300, 350, 400], "Ru in a cycle": [0, 0, 0, 0, 0, 0.086, 0.49], "Ru from the precursor alone, with no sink for its carbon": [0, 0, 0, 0, 0, 0, 0], "Ru from the precursor alone, if its residues can form solids, and its carbon graphite, with no barrier": [0, 0, 0, 0, 1.6, 4.0, 42], "where_the_layer_swings_from_cycle_to_cycle_so_that_the_last_ones'_mean_is_given": "325 and 375 °C", "C left in broken ligands by its first dose": [21, 20, 20, 20, 19, 19, 19], "at_350_°C_where_the_cycles_give_no_growth": {"left_on_each_nm2": {"O*": 12, "CCHCHC*": 3.8, "C*": 0.28, "CCHC*": 0.25}, "most_limiting_step": "C* + O* → CO*, in the dose and purge of HCOOH. Its barrier on the bare face is 2.51 eV. Made ten times faster both ways, it raises the growth a few cycles later from 0.086 to 0.23, the most of 44 tried that pile up no residue. Over the last 20 of 200 more cycles the mean growth is 0.23 with that haste, and 0.086 without."}}, "optB88-vdW": {"outcomes": {"50 to 325 °C": "no growth of Ru, with solid C favoured", "350 to 375 °C": "self-limited growth, with solid C favoured", "400 to 650 °C": "self-limited growth"}, "°C": [100, 150, 200, 250, 300, 350, 400], "Ru in a cycle": [0, 0, 0, 0, 0, 0.16, 1.3], "Ru from the precursor alone, with no sink for its carbon": [0, 0, 0, 0, 0, 0, 0], "Ru from the precursor alone, if its residues can form solids, and its carbon graphite, with no barrier": [0, 0, 0, 1.2, 3.9, 30, 380], "C left in broken ligands by its first dose": [18, 18, 18, 18, 18, 18, 18], "at_325_°C_where_the_cycles_give_no_growth": {"left_on_each_nm2": {"O*": 8.7, "CCHCHC*": 3.6, "C*": 0.29, "CCHC*": 0.13}, "most_limiting_step": "CO* → CO(g), in the dose and purge of HCOOH. Its barrier on the bare face is 1.99 eV. Made ten times faster both ways, it raises the growth a few cycles later from 0.09 to 0.23, the most of 42 tried that pile up no residue. Over the last 20 of 200 more cycles the mean growth is 0.22 with that haste, and 0.09 without."}}, "RPBE": {"outcomes": {"50 to 650 °C": "no growth of Ru"}, "°C": [100, 150, 200, 250, 300, 350, 400], "Ru in a cycle": [0, 0, 0, 0, 0, 0, 0], "Ru from the precursor alone, with no sink for its carbon": [0, 0, 0, 0, 0, 0, 0], "Ru from the precursor alone, if its residues can form solids, and its carbon graphite, with no barrier": [0, 0, 0, 0, 0, 0, 0], "C left in broken ligands by its first dose": [0, 0, 0, 0, 0, 0, 0], "at_400_°C_where_the_cycles_give_no_growth": {"left_on_each_nm2": {"O*": 6.8}, "most_limiting_step": "Ru(EtCp)(dmpd)* → Ru(cyclo[C(CHCH3)CHCHCHCH])(dmpd)* + H*, in the dose and purge of Ru(EtCp)(dmpd). Its barrier on the bare face is 0.55 eV. Made ten times faster both ways, it raises the growth a few cycles later from 2.3e-08 to 2.2e-07, the most of 56 tried that pile up no residue. Over the last 20 of 200 more cycles the mean growth is 2.2e-07 with that haste, and 2.3e-08 without."}}, "rev-vdW-DF2, if every adsorbate crowds every other": {"50 to 350 °C": "no growth of Ru, with solid C favoured", "375 to 400 °C": "no growth of Ru", "425 °C": "no growth of Ru, with solid C favoured", "450 °C": "self-limited growth, with solid C favoured", "475 to 650 °C": "no growth of Ru"}}, "one_simulated_cycle": {"about": "Cycle 3 of rev-vdW-DF2's simulation at 400 °C, on each nm². Only the largest amounts are given.", "doses": [{"dose": "Ru(EtCp)(dmpd)", "gases_given_off_less_taken_up": {"H2(g)": 9.0, "Ru(EtCp)(dmpd)(g)": -1.3, "CO(g)": 0.0062}, "left_after_its_purge": {"O*": 3.5, "CCHCHC*": 2.3, "CCHCHC(C)CHC*": 1.1, "CCHC*": 0.38, "CCHCHCCHC*": 0.095}}, {"dose": "HCOOH", "gases_given_off_less_taken_up": {"HCOOH(g)": -3300000, "H2(g)": 3100000, "CO2(g)": 3100000, "CO(g)": 140000, "H2O(g)": 140000}, "left_after_its_purge": {"O*": 3.5}}]}, "simulated_window_up_to_400_°C": {"rev-vdW-DF2": "400 °C", "r²SCAN+rVV10": "none", "optB88-vdW": "400 °C", "RPBE": "none", "agreement": "The functionals disagree on whether there is one.", "rev-vdW-DF2, if every adsorbate crowds every other": "none", "what the precursor's own deposition leaves of each window if its carbon can also become graphite with no barrier": {"rev-vdW-DF2": "none", "optB88-vdW": "none"}, "caveat": "Within rev-vdW-DF2's window, a long dose of the precursor by itself favours solid C. It might go on decomposing on that solid, which the model can't show, so a real window may end far lower.", "solids_within_a_cycle": "At 400 °C rev-vdW-DF2 favours solid C after Ru(EtCp)(dmpd), by 0.79 eV an atom. The model keeps such atoms on top, for another dose to remove, so a real film may be less pure, or that solid.", "self-limited growth, without the window's other conditions": {"rev-vdW-DF2": "350 to 400 °C", "r²SCAN+rVV10": "375 to 400 °C", "optB88-vdW": "350 to 400 °C", "RPBE": "none"}}}